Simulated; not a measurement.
{"formula": "Rb3TiOF5", "space_group": "I4mm", "property": "spin–orbit splittings at the band edges", "method": {"name": "r²SCAN with spin–orbit coupling", "program": "dft", "known_error": "In our tests on 11 semiconductors with no atom heavier than tellurium, r²SCAN's split-off energies were typically 5% under the measured ones (in Carrier and Wei, arXiv:cond-mat/0403409), while its gaps are usually too narrow, and its spin splittings have had only one test against measurement (Sakano et al., arXiv:1205.3005)."}, "notes": ["The bands, and so the gap, were made self-consistent with spin–orbit coupling, with no atom moved.", "Coordinates of k are in the reciprocal axes of the conventional cell.", "The remaining notes are on the crystal's structure and ground state.", "In a wide-gap oxide of Ti, V, Nb, Ta, Mo or W, the gap in r²SCAN is typically 0 to 15% below the measured edge of absorption, by our tests."], "values": {"r²SCAN_gap_without_the_coupling_eV": 4.71, "r²SCAN_gap_with_the_coupling_eV": 4.7, "valence_top_at": "Γ", "conduction_bottom_at": "zone-boundary point k = (0, 0, 1)", "valence_spin_splitting_meV": 0, "valence_spin_splitting_coefficient_α_eV_Å": "under 0.05", "conduction_spin_splitting_meV": 0, "conduction_spin_splitting_coefficient_α_eV_Å": "under 0.05"}, "structure": {"cell": {"a": 6.41, "c": 9.167}, "sites": [["Rb", "2a", 0, 0, 0], ["Rb", "4b", 0, 0.5, 0.2382], ["Ti", "2a", 0, 0, 0.4863], ["O", "2a", 0, 0, 0.3007], ["F", "2a", 0, 0, 0.7152], ["F", "8c", 0.2114, 0.2114, 0.5128]], "relaxed_in": "r²SCAN", "starting_structure": "a calculated one from the Open Quantum Materials Database"}, "ground_state": {"method": "r²SCAN", "program": "dft", "energy_above_hull_meV_per_atom": 0, "magnetic_order": "none"}, "notes_on_the_results": {"notes": ["Without the coupling, the valence edge at Γ has three levels within 69 meV. With it, the second pair of levels there lies 20 meV lower than the first, and the third 78 meV lower. The closest fit to one threefold level has a split-off energy of 28 meV. That doesn't count as a value, since unrelated levels can fit so small an energy by chance.", "Without the coupling, the conduction edge isn't a threefold level that lies clear of the other bands, so it gets no split-off energy.", "Spins at the valence edge: the band's two branches lie within 1 meV of each other. Near Γ they have no splitting that is linear in k, or one with a coefficient under 0.05 eV Å.", "Spins at the conduction edge: the band's two branches lie within 1 meV of each other. Near the zone-boundary point k = (0, 0, 1) they have no splitting that is linear in k, or one with a coefficient under 0.05 eV Å."]}, "run_times": {"this_property": ["r²SCAN+SOC single point with band energies (10 atoms, 75 k-points, with a search for the band edges over many further k-points): 13 s on 16 vCPUs (AMD EPYC)."]}}